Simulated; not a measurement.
{"material": "amorphous SiO₂/largely crystalline HfO₂ with an oxide layer of Sn, at 10.9×10¹⁴ cations/cm²", "family": "thinner and thicker dipole layers between amorphous silica and largely crystalline hafnia", "design": {"dopant": "Sn", "codopant": null, "share": 50, "cations": 12}, "added_cations_1e14_per_cm2": {"Sn": 10.88}, "method": "Learned potentials made this structure. NEP89 quenched the two films, and PET-MAD relaxed them, and then, with every mass set to 25 u, melted the middle of the stack at 5000 K, held it at 3200 K for 4.5 ps, cooled it to 1400 K in 9 ps and then to 100 K, and relaxed it. r²SCAN at 500 eV (PAW, Γ point, dipole correction) then relaxed it for up to 12 steps, towards 0.12 eV/Å. Atoms tagged 0 stayed where the potentials put them, and those tagged 2 moved as one body. The undoped stacks' and crystalline oxides' values were calculated beforehand in the DFT code, with the same PAW files. A threshold shift is the vacuum step of a blank, which is the same stack with a layer of HfO₂, less this stack's. The blank's layer has as many cations as this one. What HSE06 adds to the blank is taken from a blank with eight. No cell was tested for whether bonds still join the silica to the hafnia.", "check_against_measurements": "At this dose the method failed its check. With La, Al and Y, mean shifts from the blank were 0.37 V off, where predicting no shift gives 0.29, though the three came out in the measured order. From the stack with no layer, which wasn't the check's zero, they were 0.20 V off. The measured values were interpolated or scaled from other doses, and the other elements and quantities are unchecked at this one. No measured shift was compared for Sn.", "limits": "There is no silicon channel, gate metal or fixed charge, and the layer was put at the interface by hand. The potentials have no explicit long-range electrostatics. PET-MAD's energies favour large dipoles more than r²SCAN's do, so it probably exaggerates differences between layers. The slab's free faces can set its gap. The melt's height is fixed by an assumed volume for each oxide, which the added thickness mostly repeats.", "note": "This is one small glass. Its step scatters from glass to glass by 0.6 to 1.2 V, depending on the layer, so only the mean of many is a prediction. A state's shares are as the DFT code divides it among the atoms, and another division would give other shares.", "zero_of_the_shifts": "The blank only adds HfO₂ to HfO₂, which should shift nothing, yet its vacuum step lies 0.41 ± 0.05 V from that of the stack with no layer, for an unknown cause. So the zero of these shifts is unsure by about that much, and those from the blank were mostly more negative than the measured ones.", "threshold_shift_of_all_cells_V": {"mean": 0.073, "standard_error": 0.07, "cells": 122, "mean_from_the_stack_with_no_layer": 0.473}, "r2SCAN": {"vacuum_step_hafnia_less_silica_eV": -1.824, "slab_gap_eV": 2.581, "highest_filled_state_shares": {"Si": 0.01, "O": 0.95, "Hf": 0.02, "Sn": 0.02}, "lowest_empty_state_shares": {"Si": 0.02, "O": 0.6, "Hf": 0.04, "Sn": 0.34}, "threshold_shift_V": 0.561, "largest_force_left_eV_per_angstrom": 0.127, "dopants": {"Sn": {"effective_coordination_number": 4.98, "oxygen_bond_angstrom": 2.029, "share_of_its_oxygens_on_Si": 0.4, "share_of_its_oxygens_on_Hf": 0.47}}, "Si_O_Si_bridges": 39, "oxygens_on_one_Si": 18, "O_O_bonds": 0}, "structure_from_the_learned_potentials": {"cell_angstrom": [10.5, 10.5, 31.0], "elements": "Si Si O O Si O Si O Si Si O O O O O O Si O O Si O O Si O O O O O Si O O O O Si O O Si Si O O Si O Si Si O O Si Si O O O O O O Si O O O O O O O Si O O Si O Si Si O O Si O O O Hf Hf O Hf Hf O Hf Hf O O O O O O Hf O O O O O O O O O Hf Hf O O O Hf Hf O O O Hf O O O O Hf O Hf O O Hf Hf O Hf Hf Hf Hf O O O O O Hf O Hf O O O O O Hf O O O Hf O O O Sn O O Sn O O Sn Sn O O O O O Sn O Sn O O O Sn Sn O Sn Sn Sn O O Sn O O O O O", "tags": "101011110001111000100001101100000001100111100011101010011100011000010001112212221112122122111221222121121112122221211122121121211122221121211122111111111111111111111111111111111111", "positions_angstrom": [[0.371, 4.485, 13.414], [3.743, 7.962, 6.33], [9.699, 7.98, 13.39], [6.683, 7.696, 8.225], [9.487, 5.013, 10.883], [1.29, 7.867, 9.633], [6.07, 8.24, 11.578], [2.71, 5.612, 9.388], [7.82, 4.75, 7.383], [2.595, 2.684, 7.659], [5.491, 1.182, 6.496], [6.411, 2.871, 12.49], [4.514, 8.044, 15.857], [5.105, 0.785, 16.809], [7.922, 3.891, 15.262], [7.615, 5.301, 8.901], [2.109, 6.927, 8.639], [10.08, 1.79, 8.495], [6.05, 6.744, 10.709], [6.416, 6.373, 9.109], [4.412, 10.348, 8.458], [3.906, 3.559, 7.978], [4.159, 0.345, 6.922], [7.568, 8.372, 12.032], [5.732, 9.341, 10.423], [9.396, 4.462, 7.219], [4.563, 5.051, 13.059], [4.957, 1.019, 11.195], [6.806, 7.455, 6.613], [1.114, 6.364, 7.507], [6.284, 1.548, 8.992], [2.072, 2.208, 9.095], [2.573, 7.153, 5.477], [4.028, 4.717, 9.099], [5.128, 5.672, 8.446], [10.298, 3.764, 10.137], [10.16, 7.848, 9.698], [6.64, 1.864, 7.427], [7.368, 5.939, 6.357], [1.927, 4.349, 12.965], [0.641, 10.461, 15.726], [10.278, 5.385, 12.222], [9.045, 8.939, 12.312], [9.496, 8.738, 6.685], [3.752, 9.564, 6.03], [1.523, 3.654, 6.986], [5.181, 1.82, 12.614], [0.514, 2.337, 9.713], [4.712, 4.107, 10.415], [0.493, 5.216, 5.29], [7.959, 4.748, 11.362], [6.892, 3.44, 7.15], [10.125, 3.042, 13.451], [9.544, 8.254, 8.246], [1.056, 6.641, 5.915], [9.64, 6.358, 9.987], [9.788, 8.891, 10.856], [0.575, 1.373, 10.995], [3.296, 7.754, 7.894], [2.926, 1.389, 6.768], [8.011, 1.134, 7.029], [8.91, 0.008, 12.703], [3.397, 3.994, 13.5], [10.473, 7.84, 5.732], [5.292, 7.533, 5.997], [9.605, 1.288, 7.001], [10.063, 10.273, 6.62], [5.356, 0.339, 9.759], [0.107, 3.94, 6.282], [7.954, 8.522, 6.143], [10.096, 2.412, 5.893], [5.627, 7.808, 14.615], [5.865, 2.261, 22.031], [8.574, 9.145, 21.676], [2.019, 4.032, 23.893], [8.738, 0.531, 25.275], [9.321, 0.933, 18.189], [4.737, 7.536, 23.7], [3.492, 0.533, 25.285], [6.153, 2.282, 24.175], [8.347, 0.472, 20.124], [4.515, 0.486, 21.561], [1.899, 2.466, 20.174], [9.989, 4.035, 23.689], [0.703, 2.295, 22.012], [9.988, 0.534, 23.693], [4.788, 2.286, 25.651], [8.285, 9.617, 17.934], [4.738, 0.537, 23.697], [0.905, 5.783, 24.175], [6.506, 6.007, 18.085], [5.643, 1.146, 14.054], [8.609, 2.347, 21.795], [9.987, 7.534, 23.69], [2.018, 7.535, 23.895], [0.138, 1.461, 19.734], [10.036, 2.286, 25.649], [7.596, 9.284, 25.699], [7.595, 5.779, 25.704], [7.107, 9.347, 20.179], [6.153, 9.283, 24.177], [5.936, 3.999, 20.087], [5.692, 3.751, 16.553], [2.345, 2.283, 25.71], [9.793, 7.566, 21.513], [9.796, 0.641, 21.539], [3.21, 4.111, 20.015], [2.346, 9.284, 25.71], [0.667, 9.484, 21.802], [3.49, 7.533, 25.287], [7.267, 0.533, 23.883], [4.738, 4.04, 23.699], [2.018, 0.533, 23.897], [3.406, 9.169, 21.348], [0.905, 2.283, 24.179], [0.11, 1.139, 16.685], [7.236, 5.688, 20.238], [5.923, 5.723, 21.987], [10.037, 9.279, 25.65], [8.742, 7.529, 25.276], [9.77, 4.076, 21.553], [7.594, 2.28, 25.698], [4.887, 7.286, 18.349], [4.577, 7.429, 21.637], [0.904, 9.282, 24.178], [2.022, 5.703, 20.562], [7.268, 4.033, 23.885], [6.013, 7.471, 20.169], [7.841, 2.21, 18.371], [6.76, 8.889, 15.039], [7.264, 7.531, 23.891], [3.49, 4.033, 25.286], [10.036, 5.78, 25.646], [8.741, 4.03, 25.274], [0.633, 5.767, 22.095], [0.209, 9.564, 18.839], [4.787, 5.784, 25.661], [0.714, 4.171, 20.09], [2.344, 5.784, 25.706], [4.562, 3.973, 21.584], [5.83, 0.576, 20.066], [8.473, 4.156, 19.998], [4.789, 9.286, 25.656], [6.15, 5.781, 24.182], [8.626, 5.917, 21.753], [3.189, 8.804, 18.207], [8.767, 6.827, 16.436], [3.372, 0.455, 17.642], [3.356, 2.172, 21.61], [3.752, 2.532, 12.874], [6.039, 4.652, 11.772], [3.588, 5.961, 17.318], [2.176, 10.059, 16.28], [6.652, 9.966, 16.656], [10.385, 1.26, 12.803], [3.596, 6.915, 19.875], [3.205, 3.836, 15.103], [0.079, 5.23, 14.804], [5.236, 8.046, 12.99], [5.917, 9.0, 18.261], [3.76, 4.01, 16.932], [6.222, 6.319, 14.826], [10.387, 7.177, 15.028], [7.806, 0.963, 16.061], [3.359, 5.738, 22.066], [1.82, 7.54, 14.658], [9.678, 8.064, 17.895], [7.19, 2.348, 20.25], [2.794, 0.528, 19.622], [6.642, 2.368, 15.329], [2.542, 7.843, 16.411], [1.846, 9.184, 19.996], [5.869, 9.282, 21.988], [10.209, 9.12, 15.958], [7.225, 5.425, 16.272], [0.898, 0.37, 14.2], [0.814, 7.081, 17.206], [0.918, 7.391, 20.172], [8.641, 7.44, 19.618], [2.889, 2.476, 17.91]]}, "structure_after_r2SCAN": {"cell_angstrom": [10.5, 10.5, 31.0], "elements": "Si Si O O Si O Si O Si Si O O O O O O Si O O Si O O Si O O O O O Si O O O O Si O O Si Si O O Si O Si Si O O Si Si O O O O O O Si O O O O O O O Si O O Si O Si Si O O Si O O O Hf Hf O Hf Hf O Hf Hf O O O O O O Hf O O O O O O O O O Hf Hf O O O Hf Hf O O O Hf O O O O Hf O Hf O O Hf Hf O Hf Hf Hf Hf O O O O O Hf O Hf O O O O O Hf O O O Hf O O O Sn O O Sn O O Sn Sn O O O O O Sn O Sn O O O Sn Sn O Sn Sn Sn O O Sn O O O O O", "tags": "101011110001111000100001101100000001100111100011101010011100011000010001112212221112122122111221222121121112122221211122121121211122221121211122111111111111111111111111111111111111", "positions_angstrom": [[0.515, 4.279, 13.366], [3.743, 7.962, 6.33], [10.076, 7.856, 13.039], [6.683, 7.696, 8.225], [9.487, 4.984, 10.88], [1.303, 7.862, 9.64], [6.252, 8.29, 11.448], [2.708, 5.606, 9.383], [7.82, 4.75, 7.383], [2.595, 2.684, 7.659], [5.491, 1.182, 6.496], [6.387, 2.859, 12.585], [5.147, 7.853, 15.582], [5.774, 0.78, 16.482], [8.269, 3.853, 14.646], [7.615, 5.301, 8.901], [2.109, 6.927, 8.639], [10.08, 1.79, 8.495], [6.097, 6.781, 10.68], [6.416, 6.373, 9.109], [4.412, 10.348, 8.458], [3.906, 3.559, 7.978], [4.159, 0.345, 6.922], [7.753, 8.262, 11.938], [5.951, 9.444, 10.363], [9.396, 4.462, 7.219], [4.64, 5.046, 13.136], [4.869, 1.055, 11.104], [6.806, 7.455, 6.613], [1.114, 6.364, 7.507], [6.284, 1.548, 8.992], [2.072, 2.208, 9.095], [2.573, 7.153, 5.477], [4.028, 4.717, 9.099], [5.128, 5.672, 8.446], [10.308, 3.787, 10.079], [10.178, 7.868, 9.679], [6.64, 1.864, 7.427], [7.368, 5.939, 6.357], [2.047, 4.308, 12.841], [1.394, 10.29, 15.175], [10.254, 5.17, 12.27], [9.209, 8.89, 12.206], [9.496, 8.738, 6.685], [3.752, 9.564, 6.03], [1.523, 3.654, 6.986], [5.155, 1.722, 12.558], [0.518, 2.357, 9.676], [4.744, 4.159, 10.445], [0.493, 5.216, 5.29], [7.952, 4.673, 11.317], [6.892, 3.44, 7.15], [10.429, 2.792, 13.524], [9.544, 8.254, 8.246], [1.056, 6.641, 5.915], [9.646, 6.408, 10.109], [9.822, 9.042, 10.708], [0.561, 1.343, 10.899], [3.296, 7.754, 7.894], [2.926, 1.389, 6.768], [8.011, 1.134, 7.029], [9.061, -0.103, 12.785], [3.459, 3.989, 13.536], [10.473, 7.84, 5.732], [5.292, 7.533, 5.997], [9.605, 1.288, 7.001], [10.063, 10.273, 6.62], [5.37, 0.36, 9.716], [0.107, 3.94, 6.282], [7.954, 8.522, 6.143], [10.096, 2.412, 5.893], [6.157, 7.791, 14.265], [6.736, 2.211, 21.392], [9.434, 9.078, 21.054], [2.907, 3.96, 23.247], [9.627, 0.459, 24.629], [10.166, 0.902, 17.645], [5.625, 7.464, 23.054], [4.38, 0.461, 24.638], [7.041, 2.21, 23.528], [9.147, 0.434, 19.569], [5.311, 0.414, 20.922], [2.734, 2.376, 19.518], [10.878, 3.963, 23.043], [1.569, 2.205, 21.391], [10.876, 0.462, 23.047], [5.676, 2.214, 25.005], [9.026, 9.663, 17.368], [5.626, 0.464, 23.051], [1.794, 5.711, 23.529], [7.176, 5.926, 17.463], [5.764, 0.894, 13.811], [9.477, 2.292, 21.191], [10.875, 7.462, 23.044], [2.906, 7.463, 23.248], [0.959, 1.416, 19.141], [10.924, 2.213, 25.003], [8.484, 9.212, 25.052], [8.483, 5.707, 25.058], [7.904, 9.301, 19.578], [7.041, 9.211, 23.531], [6.788, 3.936, 19.44], [6.046, 3.684, 16.005], [3.233, 2.211, 25.064], [10.619, 7.482, 20.913], [10.634, 0.564, 20.936], [4.096, 4.061, 19.102], [3.234, 9.212, 25.063], [1.519, 9.398, 21.233], [4.378, 7.461, 24.64], [8.156, 0.461, 23.237], [5.626, 3.968, 23.053], [2.906, 0.461, 23.25], [4.237, 9.076, 20.821], [1.793, 2.21, 23.532], [0.847, 1.015, 16.057], [8.073, 5.632, 19.622], [6.791, 5.648, 21.352], [10.925, 9.207, 25.003], [9.63, 7.457, 24.63], [10.637, 4.004, 20.918], [8.482, 2.208, 25.052], [5.646, 7.263, 17.737], [5.433, 7.363, 21.014], [1.792, 9.21, 23.532], [2.864, 5.642, 19.868], [8.156, 3.961, 23.238], [6.846, 7.407, 19.559], [8.645, 2.123, 17.768], [7.317, 8.826, 14.666], [8.152, 7.459, 23.245], [4.378, 3.961, 24.639], [10.925, 5.708, 25.0], [9.629, 3.958, 24.628], [1.512, 5.678, 21.444], [0.95, 9.522, 18.343], [5.676, 5.712, 25.015], [1.587, 4.088, 19.457], [3.233, 5.712, 25.059], [5.427, 3.909, 20.92], [6.638, 0.52, 19.463], [9.32, 4.092, 19.378], [5.678, 9.213, 25.009], [7.039, 5.708, 23.536], [9.478, 5.834, 21.134], [3.821, 8.734, 17.701], [9.303, 6.922, 15.945], [4.022, 0.284, 17.102], [4.236, 2.193, 20.926], [3.811, 2.488, 12.996], [6.069, 4.692, 11.828], [4.112, 5.953, 16.949], [2.922, 9.894, 15.666], [7.359, 10.06, 16.163], [10.591, 1.079, 12.724], [4.417, 6.912, 19.307], [3.206, 3.958, 15.131], [0.313, 5.093, 14.738], [5.408, 8.159, 12.838], [6.672, 8.974, 17.717], [4.256, 3.945, 16.777], [6.824, 6.308, 14.187], [10.939, 7.057, 14.581], [8.304, 1.051, 15.324], [4.211, 5.578, 21.361], [2.391, 7.272, 14.219], [10.368, 8.071, 17.362], [8.035, 2.291, 19.653], [3.618, 0.399, 19.171], [6.94, 2.354, 14.747], [3.136, 7.562, 15.98], [2.648, 9.097, 19.47], [6.717, 9.225, 21.353], [10.932, 8.995, 15.489], [7.903, 5.452, 15.641], [1.499, 0.082, 13.605], [1.402, 6.928, 16.789], [1.733, 7.315, 19.577], [9.411, 7.377, 19.034], [3.39, 2.213, 17.432]]}, "run_times": ["melt and quench of 2 cells with the learned potential PET-MAD, 64 runs (180 atoms): 2,368 to 6,278 s each on 4 vCPUs (AMD EPYC, Intel Xeon).", "r²SCAN relaxation, 126 runs (180 atoms): 95 to 953 s each on 16 vCPUs (AMD EPYC, Intel Xeon).", "HSE06 single point, 4 runs (180 atoms): 495 to 912 s each on 16 vCPUs (AMD EPYC, Intel Xeon)."]}